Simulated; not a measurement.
{"formula": "Rh2FeSn", "space_group": "I4/mmm", "property": "surface energy and work function", "of": {"face": "(0 0 1)", "terminations": ["2 Rh, with FeSn at 1.75 Å beneath it as cut", "FeSn, with 2 Rh at 1.75 Å beneath it as cut"]}, "method": {"name": "r²SCAN on a slab", "program": "dft", "known_error": "In our r²SCAN tests on four faces of Fe and Ni, work functions were 0.25 to 1.0 eV too low, and Fe's mean surface energy matched measurement; other magnets' are untested."}, "notes": ["Those differ slightly, which adds to the error of any difference between the runs, and can by itself fail a check.", "The slab was started in the crystal's magnetic order, and no other was tried at the face.", "The surface stress is rough: in our test on one face of a metal, it went from 0.8 to 1.9 N/m with the mesh and the thickness.", "The moments are sizes, for each element's outermost atoms, however deep those lie. Each is within a sphere whose radius is about 0.4 of its atom's shortest bond, so a change in that bond at the face changes the value by that alone.", "The cut breaks 23.4 Rh–Fe (2.71 Å) and 23.4 Rh–Sn (2.71 Å) bonds per nm², for the two new faces together.", "The slab's two sides differ, so its energy and stress are their means, and any pair of numbers is in the order of the terminations.", "The slab is bare and stoichiometric. A learned potential (PET-OMat) chose its cut and starting positions, from which r²SCAN relaxed it, with its middle held. A reconstruction may have been missed, and no other thickness was tried.", "The values leave out spin–orbit coupling.", "The remaining notes are on the crystal's structure and ground state.", "r²SCAN can give a metal moments that are too large, or that the real one lacks, and can choose the wrong order."], "caution": "The crystal's structure or ground state is in some doubt; see the notes after the results.", "structure": {"cell": {"a": 4.134, "c": 6.99}, "sites": [["Rh", "4d", 0, 0.5, 0.25], ["Fe", "2a", 0, 0, 0], ["Sn", "2b", 0, 0, 0.5]], "relaxed_in": "r²SCAN", "starting_structure": "a calculated one from the Materials Project", "slab": {"atoms": 12, "thickness_A": 10.5, "surface_cell": {"a": 4.13, "b": 4.13, "gamma": 90.0}}}, "values": {"mean_surface_energy_J_per_m2": 2.19, "work_function_eV": [4.67, 4.26], "mean_tensile_surface_stress_averaged_over_directions_N_per_m": 1.6, "outer_atoms_move_out_from_slab_middle_A": [{"Rh": -0.14}, {"Fe": -0.2, "Sn": 0.14}], "moment_within_spheres_of_topmost_atoms_μB": [{"Rh": 0.56, "Fe": 3.39}, {"Rh": 0.51, "Fe": 3.31}], "their_moment_within_spheres_in_the_crystal_μB": [{"Rh": 0.43, "Fe": 3.38}, {"Rh": 0.43, "Fe": 3.38}]}, "ground_state": {"method": "r²SCAN", "program": "dft", "energy_above_hull_meV_per_atom": 0, "magnetic_order": "ferromagnetic"}, "notes_on_the_results": {"notes": ["Another cut of this face gives 2.02 J/m².", "The remaining notes are on the crystal's structure and ground state.", "Learned potentials relaxed some other structures of this formula and put them higher, and DFT didn't calculate them, so one may still be lower."]}, "run_times": {"this_property": ["The learned potential PET-OMat, first guess at the structure, which DFT may not use (4 atoms): 12 s on 4 vCPUs (AMD EPYC).", "The learned potential PET-OMat, screening and relaxations of candidate slabs, 3 runs (at most 96 atoms): from 19 s (1 face) to 79 s (13 faces) on 16 vCPUs (AMD EPYC), summing to 2.1 min.", "r²SCAN relaxation in a fixed cell, 4 runs (spin-polarised, cell with vacuum): from 30 s (12 atoms, 81 k-points, 5 steps) to 84 s (24 atoms, 40 k-points, 5 steps) on 16 vCPUs (AMD EPYC), summing to 3.6 min.", "r²SCAN single point, 6 runs (spin-polarised): from 41 s (8 atoms, 1,900 k-points) to 2.0 min (24 atoms, 96 k-points, cell with vacuum) on 16 vCPUs (AMD EPYC), summing to 7.1 min.", "r²SCAN single point, 3 runs (4 atoms, spin-polarised): from 68 s to 2.0 min (both of those: 3,724 k-points) on 4 vCPUs (AMD EPYC), summing to 5.0 min.", "r²SCAN relaxation in a fixed cell (12 atoms, 81 k-points, spin-polarised, cell with vacuum, 4 steps): 75 s on 16 vCPUs (AMD EPYC).", "r²SCAN single point (12 atoms, 196 k-points, spin-polarised, cell with vacuum): 65 s on 16 vCPUs (AMD EPYC).", "Together these used 4.4 vCPU-hours.", "These runs were for 5 cuts of its faces together."]}}